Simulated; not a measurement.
{"formula": "CoPt5Cu4", "space_group": "P4/mmm", "property": "optical response and colour of a metal", "method": {"name": "r²SCAN", "program": "dft", "known_error": "In our tests on 21 metals, its reflectance near 633 nm missed the measured one by 4 percentage points in the median, but by 19 to 28 in copper, TiN and AuAl₂, and in an earlier test by 38 in VN."}, "notes": ["The spectrum is that of independent particles, without local fields or spin–orbit coupling. The free electrons' damping isn't calculated, but taken as 0.1 eV. The transitions between bands are smeared by 0.1 eV, and their lifetimes, which would smooth peaks and dips, are left out.", "A reflectance is a flat surface's at normal incidence, and the colour is that of its mirror reflection in daylight. They and ε are means over polarisations. The film is free-standing and has that mean ε, and the sunlight is AM1.5G. The sphere is far smaller than the wavelength, and a value for a range is a mean over photon energy.", "r²SCAN puts the filled d bands of Cu too high, so any transitions from them begin too low, in a true metal by some tenths of an eV. These are the figures of the magnetic order that is given, and can change much with that order. The plasma energy and colour can be far off if the moments are false.", "The lowest plasmon is taken as the first energy at which ε₁ rises through zero with an ε₂ under 2, or under 5 if that zero is sharp.", "The remaining notes are on the crystal's structure and ground state.", "r²SCAN puts the magnetic metals Cr, Fe and Co too low in energy beside many of their compounds, so one that has been made can seem unstable, most of all where that element is among its competing phases.", "r²SCAN can give a metal moments that are too large, or that the real one lacks, and can choose the wrong order."], "caution": "The crystal's structure or ground state is in some doubt; see the notes after the results.", "values": {"unscreened_plasma_energy_of_free_electrons_eV": 6.31, "least_unscreened_plasma_energy_over_polarisations_eV": 4.98, "polarisation_of_plasmon_and_onset": "across c", "lowest_plasmon_eV": null, "interband_onset_eV": null, "reflectance_percent": {"450 nm": 56, "550 nm": 64, "633 nm": 68, "650 nm": 69}, "permittivity_at_633_nm": {"ε1": -13, "ε2": 18}, "interband_ε2": {"0.5 eV": 91, "0.75 eV": 54, "1 eV": 43, "1.25 eV": 35, "1.5 eV": 27, "2 eV": 17, "3 eV": 14, "5 eV": 5.0}, "plasmonic_quality_−ε1/ε2_at_633_nm": 0.7, "colour_CIELAB": {"L*": 84, "a*": 1, "b*": 7, "C*": 7}, "sunlight_absorbed_by_an_opaque_piece_percent": 29, "daylight_through_a_10_nm_film_percent": 25, "width_of_hyperbolic_range_eV": 0.0, "absorption_of_a_small_sphere_in_water_um2_per_um3": {"400 to 700 nm": 16, "700 to 1350 nm": 3.4}, "mean_interband_ε2_from_800_to_2500_nm": 46}, "structure": {"cell": {"a": 2.738, "c": 17.947}, "sites": [["Co", "1a", 0, 0, 0], ["Pt", "1d", 0.5, 0.5, 0.5], ["Pt", "2h", 0.5, 0.5, 0.0991], ["Pt", "2h", 0.5, 0.5, 0.3001], ["Cu", "2g", 0, 0, 0.2008], ["Cu", "2g", 0, 0, 0.4001]], "relaxed_in": "r²SCAN", "starting_structure": "a calculated one from the Alexandria database"}, "ground_state": {"method": "r²SCAN", "program": "dft", "energy_above_hull_meV_per_atom": 18, "magnetic_order": "ferromagnetic", "kind_of_order_is_decided_in_this_method": false}, "notes_on_the_results": {"notes": ["The free electrons' plasma energy is 6.31 eV (6.9 across c and 5.0 along c). The plasmon is given for light polarised across c, where the crystal conducts best. That polarisation's ε₁ first rises through zero at 7.42 eV, but with an ε₂ of 3.6 that is too damped to count as a plasmon. With such a loss a zero counts only if its width is under a fifth of its energy, and this one's width is 5.10 eV. That polarisation has no plasmon up to 24 eV.", "For light polarised across c, the ε₂ of the transitions between bands is already over 1 at 0.3 eV, the lowest energy that is looked at, so no onset is given.", "The absorption of a small sphere of it in water has no strong, clear peak between 0.5 and 5 eV, but rises to 93 μm² per μm³ by 5 eV. The sphere's plasmon needs ε₁ near −3.5 and a small ε₂.", "From 6.36 eV to 7.42 eV, ε₁ is negative for one polarisation and positive for another, and that is the widest of several such stretches. But to count as hyperbolic it has to be larger in size than ε₂ in both, and no such range is 0.05 eV wide. Within that stretch it comes nearest at 6.91 eV, where ε is −0.50 + 4.1i across c and 0.46 + 3.8i along c.", "The remaining notes are on the crystal's structure and ground state.", "The magnetic order is undecided, since the lowest states are too close to rank with confidence."]}, "run_times": {"this_property": ["r²SCAN single point with independent-particle optics (10 atoms, 676 k-points, 338-point k-mesh for the optics, 171 bands, k·p interpolation between the k-points, spin-polarised): 7.0 min on 4 vCPUs (AMD EPYC)."]}}